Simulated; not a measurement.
{"formula": "Y2GeSe", "space_group": "I4_1/amd", "property": "optical response and colour of a metal", "method": {"name": "r²SCAN+rVV10", "program": "dft", "known_error": "In our tests on 21 metals, its reflectance near 633 nm missed the measured one by 4 percentage points in the median, but by 19 to 28 in copper, TiN and AuAl₂, and in an earlier test by 38 in VN."}, "notes": ["The spectrum is that of independent particles, without local fields or spin–orbit coupling. The free electrons' damping isn't calculated, but taken as 0.1 eV. The transitions between bands are smeared by 0.1 eV, and their lifetimes, which would smooth peaks and dips, are left out.", "A reflectance is a flat surface's at normal incidence, and the colour is that of its mirror reflection in daylight. They and ε are means over polarisations. The film is free-standing and has that mean ε, and the sunlight is AM1.5G. The sphere is far smaller than the wavelength, and a value for a range is a mean over photon energy.", "The lowest plasmon is taken as the first energy at which ε₁ rises through zero with an ε₂ under 2, or under 5 if that zero is sharp. The strongest peak of energy loss can lie far higher. Over 8 eV ε₁ often grazes zero, so the plasmon can be many eV wide, and another zero could have counted. Its energy hasn't been tested against measurement."], "caution": "The crystal's structure or ground state is in some doubt; see the notes after the results.", "values": {"unscreened_plasma_energy_of_free_electrons_eV": 1.84, "polarisation_of_plasmon_and_onset": "none, as they are those of the mean ε", "lowest_plasmon_eV": 15.9, "interband_onset_eV": null, "reflectance_percent": {"450 nm": 35, "550 nm": 34, "633 nm": 37, "650 nm": 38}, "permittivity_at_633_nm": {"ε1": 4.5, "ε2": 9.9}, "interband_ε2": {"0.5 eV": 17, "0.75 eV": 16, "1 eV": 15, "1.25 eV": 14, "1.5 eV": 13, "2 eV": 9.4, "3 eV": 9.2, "5 eV": 8.0}, "colour_CIELAB": {"L*": 66, "a*": 1, "b*": -1, "C*": 1}, "sunlight_absorbed_by_an_opaque_piece_percent": 60, "daylight_through_a_10_nm_film_percent": 42, "width_of_hyperbolic_range_eV": 0.0, "absorption_of_a_small_sphere_in_water_um2_per_um3": {"400 to 700 nm": 15, "700 to 1350 nm": 6.5}, "mean_interband_ε2_from_800_to_2500_nm": 15}, "structure": {"origin_choice": 2, "cell": {"a": 5.804, "c": 11.69}, "sites": [["Y", "8e", 0, 0.25, 0.1201], ["Ge", "4a", 0, 0.75, 0.125], ["Se", "4b", 0, 0.25, 0.375]], "relaxed_in": "r²SCAN+rVV10", "starting_structure": "a guess, made by putting other elements into another crystal's structure, and relaxing or resizing it with learned potentials"}, "ground_state": {"method": "r²SCAN+rVV10", "program": "dft", "energy_above_hull_meV_per_atom": 0, "magnetic_order": "none"}, "notes_on_the_results": {"notes": ["The free electrons' plasma energy is 1.84 eV (1.8 across c and 1.9 along c). The mean ε₁ first rises through zero at 0.37 eV, but with an ε₂ of 22 that is too damped to count as a plasmon. The lowest zero that is sharp, or has little loss, is the plasmon at 15.90 eV.", "The mean ε₂ of the transitions between bands is already over 1 at 0.3 eV, the lowest energy that is looked at, so no onset is given. A clear window, in which it stays under 1 just above the plasmon, is looked for only where the plasmon lies under 5 eV.", "At 633 nm, depending on the polarisation, it reflects 37% across c and 35% along c, a contrast of 3 points by the unrounded values.", "The absorption of a small sphere of it in water has no strong, clear peak between 0.5 and 5 eV, but rises to 49 μm² per μm³ by 5 eV. The sphere's plasmon needs ε₁ near −3.5 and a small ε₂.", "From 6.23 eV to 6.63 eV, ε₁ is negative for one polarisation and positive for another. But to count as hyperbolic it has to be larger in size than ε₂ in both, and no such range is 0.05 eV wide. Within that stretch it comes nearest at 6.50 eV, where ε is 0.51 + 7.0i across c and −0.52 + 7.2i along c.", "The remaining notes are on the crystal's structure and ground state.", "Learned potentials relaxed some other structures of this formula and put them higher, and DFT didn't calculate them, so one may still be lower."]}, "run_times": {"this_property": ["r²SCAN+rVV10 single point with independent-particle optics (8 atoms, 392 k-points, 75 empty bands): 16 min on 4 vCPUs (AMD EPYC)."]}}